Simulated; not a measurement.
{"subject": "ZnO with Al on 2.78% of the Zn sites (1.2×10²¹ cm⁻³)", "series": ["Dopants on 2.78% of the Zn sites of ZnO (1.2×10²¹ cm⁻³)", "Al on Zn in ZnO"], "host": {"name": "ZnO", "space_group": "P6_3mc", "conventional_vectors_ang": {"a": [3.235, 0.0, 0.0], "b": [-1.618, 2.802, 0.0], "c": [0.0, 0.0, 5.212]}, "about": "Its lattice was relaxed beforehand in our DFT code, with r²SCAN.", "conduction_edge_at": "Γ", "valence_edge_at": "Γ"}, "cell": {"about": "One neutral dopant in a periodic cell with the undoped lattice, so the dopants form an ordered array, all of them substitutional, with no pairs, clusters or compensating defects. It doesn't show whether so much can be dissolved, or how much of it would be active in a real sample. In particular, one neutral dopant can't form a negative DX centre by taking another's electron.", "formula": "Zn35O36Al", "nearest_dopants_apart_ang": 9.7, "vectors_ang": [[9.706, 0.0, 0.0], [4.853, 8.406, 0.0], [0.0, 0.0, 10.423]]}, "structure": {"method": "r²SCAN in VASP 6.6.1 (our patched build), on a k-mesh of 3×3×3, through Γ, with our own optimiser. PBEsol first relaxed 6 starts with no symmetry in a cell of 72 atoms: the dopant on its site, with its neighbours moved out or in, with a bond broken in either of two ways, and shaken. r²SCAN then relaxed the lowest few there, each with the symmetry that it nearly had, and the best once more with no symmetry and a bond stretched. A form with less symmetry is taken only if it's lower by about 0.03 eV. In r²SCAN, a dopant whose valence differs from the replaced atom's began with a moment, and unless one is given lost it, or was lower without it. A hybrid's own relaxation, which wasn't run, might trap a carrier that this leaves free.", "site": "Zn site, beside 4 O", "point_group": "3m", "keeps_the_site's_symmetry": true, "dopant's_move_ang": 0.01, "bonds_ang": ["O 1.791", "O 1.791", "O 1.791", "O 1.791"], "the_replaced_atom's_bonds_ang": ["O 1.971", "O 1.971", "O 1.971", "O 1.978"], "atoms_near_the_dopant_ang": ["Al 0.000 0.000 0.000", "O 0.000 0.000 1.790", "O -1.471 -0.849 -0.570", "O 0.000 1.698 -0.570", "O 1.471 -0.849 -0.570", "Zn 1.623 -0.937 2.598", "Zn -1.623 -0.937 2.598", "Zn 0.000 1.874 2.598", "Zn -1.617 -0.933 -2.612", "Zn 0.000 1.867 -2.612", "Zn 1.617 -0.933 -2.612", "O 0.000 0.000 -3.221", "Zn 1.628 2.804 -0.006", "Zn -1.614 -2.812 -0.006", "Zn 3.242 0.008 -0.006", "Zn 1.614 -2.812 -0.006", "Zn -3.242 0.008 -0.006", "Zn -1.628 2.804 -0.006", "O 1.614 2.796 1.962", "O -1.614 -2.795 1.962", "O 3.228 0.000 1.962", "O 1.614 -2.795 1.962", "O -3.228 0.000 1.962", "O -1.614 2.796 1.962", "O 3.228 1.864 -0.642", "O 0.000 -3.728 -0.642", "O -3.229 1.864 -0.642"]}, "lattice_strain": {"method": "r²SCAN in VASP 6.6.1 (our patched build): the doped cell's stress, less the undoped cell's and corrected for the plane waves' cutoff and the forces left on its atoms, over the host's stiffness. This is the strain that would free the cell, to first order, averaged over the dopant's orientations. It includes the free carriers' own effect. The bands below are at the undoped lattice, and the gap's further change is the undoped host's under this strain, in r²SCAN.", "known_error": "Against measured lattices, for 17 dopants in Si, Ge, diamond, GaAs, GaSb and two oxides, the median error in the strain over the dopants' density was 0.25 Å³, or 9%, with every sign right, which passed our check. In those oxides, Nb's in SrTiO₃ was 1% too large, and Sn's in In₂O₃ 37% too small. It has no layered host.", "mean_linear_strain_percent": -0.022, "by_axis_percent": {"across c": -0.071, "along c": 0.076}, "linear_strain_over_the_dopants'_density_ang3": -0.19, "gap's_further_change_eV": -0.001}, "bands": {"method": "Each method is a self-consistent run in VASP 6.6.1 (our patched build) on the structure above, with a Gaussian smearing of 0.08 eV and no spin–orbit coupling. Our own script unfolds its orbitals by projecting them on the host's Bloch states. A doped cell's band edge is where most of the weight of the host's edge state has gone, so the dopant's own states may lie in the gap beyond it. Where the dopant splits degenerate states, an edge or valley is the mean of those that fold onto one k-point of the cell. Changes are from the same cell with no dopant, and an edge's own shift is against the mean potential at the cores of the host's atoms beyond the dopant's neighbours. A share on an atom is that of the weight within all the atoms' spheres. Carriers count as free where over half of their orbital (or 35%, if that gives a whole number of them) lies on the host's few states nearest the edge, or nearly all on its nearest dozen, and the edge itself holds some. Two filled orbitals that share one such state evenly count as one. The plane waves reach 430 eV, with the PAW files Al_GW, O_GW and Zn_GW. The undoped host's Fermi surface for that many carriers comes from fine k-meshes of its primitive cell, in the same method, at 0 K, and gives the rigid bands' values. The unfolded band's shift and slope at one pair of k-points then give the values with the dopant, and those with the same carriers in a uniform background in its place. Those points lie away from the array's Bragg planes, on HSE06's surface for the nearest of 0.5, 1, 2 or 3 carriers in the cell. An ordered array also slows an orbital just by mixing in the host's states that it folds nearby, as a random alloy wouldn't. So the slope is divided by that which the same mixture of up to 14 of the nearest would have in the rigid bands. The Fermi level and the edges keep the array's repulsion between those states, except among nearly level ones, whose mean is taken. The optical mass is ne²/ε₀ωp², with ωp unscreened, so a measured plasma edge lies lower by about √ε∞. It has no enhancement by phonons. None of these functionals has the carriers' dynamical screening, which narrows a real doped crystal's gap, and only the hybrid has part of their exchange. The absorption edge is the lowest vertical transition that the carriers don't block, whether or not it's allowed, with no excitons or band tails. The band that holds no carriers is taken to shift as its edge does. The array folds host states near the conduction edge onto each other, and the dopant's self-consistent potential mixes them. The scattering potential is the root-mean-square matrix element between those that first become nearly level, about 1.05 eV from the edge and 0.60 Å⁻¹ apart, times the cell's volume. Where a second band is nearly level at the same wavevector, the mean includes the element with it too, which may be zero by symmetry. In the Born approximation the rate of scattering between them goes as its square. It isn't a mobility, and says nothing of scattering between other states. It's left out where the dopant mixes them strongly with further levels.", "known_error": "The masses missed our check against measured plasma energies: for 10 pairs of host and dopant, HSE06's median error was 32%, and the meta-GGAs' 19 to 34%. In HSE06, Mo in In₂O₃ got no mass, and counts as a miss. P in Ge was within 1%, Sn in In₂O₃ about 10% too light, C in GaAs 45% too heavy, and Nb in SrTiO₃ 65% too light. Two labs' masses for Al in ZnO themselves differ by a factor of 1.8. The rise of the absorption edge, or of the Fermi level over the valence edge, missed our check: for 10 donors in oxides and GaN, HSE06's was always above the measured one, by a median of 0.24 eV, or 82%, and the meta-GGAs' by 0.23 to 0.29 eV. It had the right order in 39 of the 41 pairs of one lab's samples that differ by over 0.05 eV. The gap's narrowing by carriers missed our check: for Si in β-Ga₂O₃ and Zn in GaAs, HSE06 gave only about 12% of that inferred from measurements, and the meta-GGAs about 5%. In our tests on F in ZnO and Al in Si, a cutoff of 620 eV with finer grids moved the meta-GGAs' change of gap, Fermi level and mass by at most 1%. For Al in 54 atoms of Si, a finer k-mesh moved HSE06's by 3%, 1% and under 1%. The array's shape matters. For 147 dopants in two shapes of cell, scaled to one concentration, r²SCAN's change of gap differed by a median of 0.012 eV (28% of it), and for one in ten by over 0.04 eV, or more than its own size. Between two shapes of cell, for 120 donors and acceptors in r²SCAN, the dopant's effect on the Fermi level differed by a median of 0.006 eV (2% of its depth), and for one in ten by over 0.04 eV (9%). Its effect on the mass differed by under 4% of the mass for nine in ten.", "HSE06, a screened hybrid": {"k_mesh": "2×2×2, shifted off Γ", "spin": "It was run without spin.", "outcome": "Each dopant gives 1 free electron to the host's conduction band, or 1.2×10²¹ cm⁻³.", "undoped_gap_eV": 2.514, "gap_change_eV": -0.127, "conduction_edge": {"shift_eV": -0.165, "weight_kept_percent": 100, "on_the_dopant_percent": 1.0}, "valence_edge": {"shift_eV": -0.037, "weight_kept_percent": 89, "on_the_dopant_percent": 0.1}, "free_electrons": {"with_the_dopant": {"fermi_level_above_the_conduction_edge_eV": 1.2, "fermi_level_above_the_valence_edge_eV": 3.587, "absorption_edge's_rise_eV": 1.213, "optical_mass_in_electron_masses": 0.439, "unscreened_plasma_energy_eV": 1.92}, "undoped_in_a_uniform_background": {"gap_change_eV": -0.136, "fermi_level_above_the_conduction_edge_eV": 1.214, "absorption_edge's_rise_eV": 1.219, "optical_mass_in_electron_masses": 0.437, "unscreened_plasma_energy_eV": 1.93}, "undoped_with_rigid_bands": {"fermi_level_above_the_conduction_edge_eV": 1.175, "absorption_edge's_rise_eV": 1.316, "optical_mass_in_electron_masses": 0.447, "optical_mass_by_axis": {"across c": 0.453, "along c": 0.435}, "unscreened_plasma_energy_eV": 1.9, "states_at_the_fermi_level_per_eV_cm3": 1.9e+21}}, "band_at_the_fermi_surface": {"slope_over_the_undoped_band's": 1.02, "with_only_the_seven_nearest_put_down_to_the_array": 1.02, "with_the_array's_own_slowing": 1.02, "weight_kept_percent": 99, "on_the_dopant_percent": 0.7, "mostly_in_its_shell": "s", "on_the_replaced_atom_when_undoped_percent": 1.3}, "scattering_potential_for_electrons_eV_ang3": 22.0}, "r²SCAN, a meta-GGA": {"k_mesh": "4×4×4, shifted off Γ", "spin": "It was run without spin.", "outcome": "Each dopant gives 1 free electron to the host's conduction band, or 1.2×10²¹ cm⁻³.", "undoped_gap_eV": 1.232, "gap_change_eV": -0.013, "conduction_edge": {"shift_eV": -0.05, "weight_kept_percent": 100, "on_the_dopant_percent": 0.9}, "valence_edge": {"shift_eV": -0.036, "weight_kept_percent": 89, "on_the_dopant_percent": 0.0}, "free_electrons": {"with_the_dopant": {"fermi_level_above_the_conduction_edge_eV": 1.205, "fermi_level_above_the_valence_edge_eV": 2.424, "absorption_edge's_rise_eV": 1.326, "optical_mass_in_electron_masses": 0.471, "unscreened_plasma_energy_eV": 1.85}, "undoped_in_a_uniform_background": {"gap_change_eV": -0.025, "fermi_level_above_the_conduction_edge_eV": 1.222, "absorption_edge's_rise_eV": 1.332, "optical_mass_in_electron_masses": 0.469, "unscreened_plasma_energy_eV": 1.86}, "undoped_with_rigid_bands": {"fermi_level_above_the_conduction_edge_eV": 1.216, "absorption_edge's_rise_eV": 1.35, "optical_mass_in_electron_masses": 0.47, "optical_mass_by_axis": {"across c": 0.477, "along c": 0.457}, "unscreened_plasma_energy_eV": 1.86, "states_at_the_fermi_level_per_eV_cm3": 2e+21}, "rigid_bands'_change_with_spin_orbit_coupling": {"fermi_level's_depth_eV": 0.001, "optical_mass_percent": 0}}, "band_at_the_fermi_surface": {"slope_over_the_undoped_band's": 1.0, "with_only_the_seven_nearest_put_down_to_the_array": 1.0, "with_the_array's_own_slowing": 1.0, "weight_kept_percent": 99, "on_the_dopant_percent": 0.6, "mostly_in_its_shell": "s", "on_the_replaced_atom_when_undoped_percent": 1.2}, "scattering_potential_for_electrons_eV_ang3": 13.0}, "TASK, a meta-GGA made for band gaps": {"k_mesh": "4×4×4, shifted off Γ", "spin": "It was run without spin.", "outcome": "Each dopant gives 1 free electron to the host's conduction band, or 1.2×10²¹ cm⁻³.", "undoped_gap_eV": 2.069, "gap_change_eV": -0.046, "conduction_edge": {"shift_eV": -0.08, "weight_kept_percent": 100, "on_the_dopant_percent": 0.8}, "valence_edge": {"shift_eV": -0.034, "weight_kept_percent": 89, "on_the_dopant_percent": 0.0}, "free_electrons": {"with_the_dopant": {"fermi_level_above_the_conduction_edge_eV": 1.132, "fermi_level_above_the_valence_edge_eV": 3.155, "absorption_edge's_rise_eV": 1.224, "optical_mass_in_electron_masses": 0.462, "unscreened_plasma_energy_eV": 1.87}, "undoped_in_a_uniform_background": {"gap_change_eV": -0.068, "fermi_level_above_the_conduction_edge_eV": 1.15, "absorption_edge's_rise_eV": 1.22, "optical_mass_in_electron_masses": 0.458, "unscreened_plasma_energy_eV": 1.88}, "undoped_with_rigid_bands": {"fermi_level_above_the_conduction_edge_eV": 1.139, "absorption_edge's_rise_eV": 1.277, "optical_mass_in_electron_masses": 0.46, "optical_mass_by_axis": {"across c": 0.467, "along c": 0.446}, "unscreened_plasma_energy_eV": 1.88, "states_at_the_fermi_level_per_eV_cm3": 2e+21}}, "band_at_the_fermi_surface": {"slope_over_the_undoped_band's": 1.0, "with_only_the_seven_nearest_put_down_to_the_array": 1.0, "with_the_array's_own_slowing": 1.0, "weight_kept_percent": 99, "on_the_dopant_percent": 0.6, "mostly_in_its_shell": "s", "on_the_replaced_atom_when_undoped_percent": 1.2}, "scattering_potential_for_electrons_eV_ang3": 12.0}, "LAK, a meta-GGA made for gaps and bonding": {"k_mesh": "4×4×4, shifted off Γ", "spin": "It was run without spin.", "outcome": "Each dopant gives 1 free electron to the host's conduction band, or 1.2×10²¹ cm⁻³.", "undoped_gap_eV": 1.465, "gap_change_eV": -0.006, "conduction_edge": {"shift_eV": -0.042, "weight_kept_percent": 100, "on_the_dopant_percent": 1.0}, "valence_edge": {"shift_eV": -0.036, "weight_kept_percent": 89, "on_the_dopant_percent": 0.0}, "free_electrons": {"with_the_dopant": {"fermi_level_above_the_conduction_edge_eV": 1.169, "fermi_level_above_the_valence_edge_eV": 2.628, "absorption_edge's_rise_eV": 1.297, "optical_mass_in_electron_masses": 0.471, "unscreened_plasma_energy_eV": 1.86}, "undoped_in_a_uniform_background": {"gap_change_eV": -0.009, "fermi_level_above_the_conduction_edge_eV": 1.185, "absorption_edge's_rise_eV": 1.309, "optical_mass_in_electron_masses": 0.469, "unscreened_plasma_energy_eV": 1.86}, "undoped_with_rigid_bands": {"fermi_level_above_the_conduction_edge_eV": 1.181, "absorption_edge's_rise_eV": 1.315, "optical_mass_in_electron_masses": 0.469, "optical_mass_by_axis": {"across c": 0.475, "along c": 0.458}, "unscreened_plasma_energy_eV": 1.86, "states_at_the_fermi_level_per_eV_cm3": 2e+21}}, "band_at_the_fermi_surface": {"slope_over_the_undoped_band's": 1.0, "with_only_the_seven_nearest_put_down_to_the_array": 1.0, "with_the_array's_own_slowing": 0.99, "weight_kept_percent": 99, "on_the_dopant_percent": 0.6, "mostly_in_its_shell": "s", "on_the_replaced_atom_when_undoped_percent": 1.2}, "scattering_potential_for_electrons_eV_ang3": 15.0}, "agreement": "The methods agree on the number of free carriers. At the undoped lattice the gap narrows in HSE06, r²SCAN and TASK, and changes by no more than 0.01 eV in LAK. Against the rigid bands', the optical mass changes by no more than 8% in HSE06, r²SCAN, TASK and LAK."}, "run_times": ["PBEsol relaxation of a doped cell in VASP, 6 runs (72 atoms): 377 to 1,213 s each on 8 vCPUs (AMD EPYC).", "r²SCAN relaxation of a doped cell in VASP, 3 runs (72 atoms): 855 to 3,002 s each on 32 vCPUs (AMD EPYC, Intel Xeon).", "r²SCAN bands of the doped cell in VASP (72 atoms): 800 s on 32 vCPUs (AMD EPYC).", "r²SCAN stress of the doped cell in VASP (72 atoms): 1,784 s on 16 vCPUs (AMD EPYC).", "r²SCAN stress of the undoped cell in VASP (72 atoms): 1,327 s on 16 vCPUs (AMD EPYC).", "r²SCAN bands of the undoped cell in VASP (72 atoms): 397 s on 32 vCPUs (AMD EPYC).", "r²SCAN bands of the undoped cell with carriers in a uniform background in VASP (72 atoms): 631 s on 32 vCPUs (AMD EPYC).", "TASK bands of the doped cell in VASP (72 atoms): 857 s on 32 vCPUs (AMD EPYC).", "TASK bands of the undoped cell in VASP (72 atoms): 701 s on 32 vCPUs (AMD EPYC).", "TASK bands of the undoped cell with carriers in a uniform background in VASP (72 atoms): 795 s on 32 vCPUs (AMD EPYC).", "LAK bands of the doped cell in VASP (72 atoms): 1,038 s on 32 vCPUs (AMD EPYC).", "LAK bands of the undoped cell in VASP (72 atoms): 556 s on 32 vCPUs (AMD EPYC).", "LAK bands of the undoped cell with carriers in a uniform background in VASP (72 atoms): 616 s on 32 vCPUs (AMD EPYC).", "HSE06 bands of the doped cell in VASP (72 atoms): 3,495 s on 32 vCPUs (Intel Xeon).", "HSE06 bands of the undoped cell in VASP (72 atoms): 3,887 s on 32 vCPUs (Intel Xeon).", "HSE06 bands of the undoped cell with carriers in a uniform background in VASP (72 atoms): 5,022 s on 32 vCPUs (AMD EPYC)."]}